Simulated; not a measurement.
{"formula": "W3MoS8", "space_group": "P-6m2", "property": "electric field gradients and quadrupole couplings", "method": {"name": "r²SCAN+rVV10", "program": "dft", "known_error": "In our tests on 74 crystals, 83 quadrupole couplings of various elements lay typically 10% from the measured ones, and within 25% four times in five, though small ones can be far off."}, "notes": ["The gradients are for atoms at rest. Vzz is the tensor's principal value of largest size. A coupling is the size of eQVzz/h, for the isotope's tabulated quadrupole moment Q (Stone, IAEA, INDC(NDS)-0833, 2021). A site's number counts its element's sites in the structure's order.", "Spin–orbit coupling is left out, which can move the gradients at and beside W. In our tests it moved some heavy elements' by next to nothing, and Bi's in Bi₂Se₃ by over half.", "We haven't compared a gradient at W1 and W2 with measurement, so the known error doesn't cover it."], "caution": "The crystal's structure or ground state is in some doubt; see the notes after the results.", "structure": {"cell": {"a": 3.171, "c": 24.954}, "sites": [["W", "1a", 0, 0, 0], ["W", "2h", "1/3", "2/3", 0.2503], ["Mo", "1b", 0, 0, 0.5], ["S", "2g", 0, 0, 0.1877], ["S", "2g", 0, 0, 0.3129], ["S", "2h", "1/3", "2/3", 0.0626], ["S", "2h", "1/3", "2/3", 0.4376]], "relaxed_in": "r²SCAN+rVV10", "starting_structure": "an ordered model of a disordered alloy, made by putting other elements into a structure from the Materials Project or the Crystallography Open Database and relaxing it with the learned potential PET-OMat"}, "values": {"sites": {"W1": {"Vzz_1e21_V_per_m2": -17.7, "asymmetry": 0.0}, "W2": {"Vzz_1e21_V_per_m2": -17.7, "asymmetry": 0.0}, "Mo": {"Vzz_1e21_V_per_m2": -7.79, "asymmetry": 0.0, "isotope": "95Mo", "quadrupole_coupling_size_MHz": 4.15, "highest_NQR_line_MHz": 1.24}, "S1": {"Vzz_1e21_V_per_m2": -4.7, "asymmetry": 0.0, "Vzz_axis": "along c", "isotope": "33S", "quadrupole_coupling_size_MHz": 7.89, "highest_NQR_line_MHz": 3.95}, "S2": {"Vzz_1e21_V_per_m2": -4.68, "asymmetry": 0.0, "Vzz_axis": "along c", "isotope": "33S", "quadrupole_coupling_size_MHz": 7.86, "highest_NQR_line_MHz": 3.93}, "S3": {"Vzz_1e21_V_per_m2": -4.71, "asymmetry": 0.0, "Vzz_axis": "along c", "isotope": "33S", "quadrupole_coupling_size_MHz": 7.9, "highest_NQR_line_MHz": 3.95}, "S4": {"Vzz_1e21_V_per_m2": -5.51, "asymmetry": 0.0, "Vzz_axis": "along c", "isotope": "33S", "quadrupole_coupling_size_MHz": 9.25, "highest_NQR_line_MHz": 4.63}}}, "ground_state": {"method": "r²SCAN+rVV10", "program": "dft", "energy_above_hull_meV_per_atom": 0, "magnetic_order": "none"}, "notes_on_the_results": {"notes": ["By Löwdin's projections, S1's p orbital along the axis of Vzz holds 1.55 electrons, and the two across it 1.40 each on average; S3's p orbital along the axis of Vzz holds 1.55 electrons, and the two across it 1.40 each on average; S4's p orbital along the axis of Vzz holds 1.55 electrons, and the two across it 1.38 each on average. These counts move charge from anions to cations, so they compare only between sites with like neighbours, and to about 0.03 electron. In our tests an imbalance of under 0.2 electron followed the gradient poorly.", "The remaining notes are on the crystal's structure and ground state.", "At its size, the gap in r²SCAN+rVV10 is typically 20 to 40% too narrow, by our tests, and can be under half the real one."]}, "run_times": {"this_property": ["r²SCAN+rVV10 single point with electric field gradients (12 atoms, 288 k-points): 15 s on 4 vCPUs (AMD EPYC).", "r²SCAN+rVV10 single point (12 atoms, 288 k-points): 28 s on 4 vCPUs (AMD EPYC).", "Together these used 2.9 vCPU-minutes."]}}